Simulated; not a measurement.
{"formula": "NiCu2Al2", "space_group": "C2/c", "property": "optical response and colour of a metal", "method": {"name": "r²SCAN", "program": "dft", "known_error": "In our tests on 21 metals, its reflectance near 633 nm missed the measured one by 4 percentage points in the median, but by 19 to 28 in copper, TiN and AuAl₂, and in an earlier test by 38 in VN."}, "notes": ["The spectrum is that of independent particles, without local fields or spin–orbit coupling. The free electrons' damping isn't calculated, but taken as 0.1 eV. The transitions between bands are smeared by 0.1 eV, and their lifetimes, which would smooth peaks and dips, are left out.", "A reflectance is a flat surface's at normal incidence, and the colour is that of its mirror reflection in daylight. They and ε are means over polarisations. The film is free-standing and has that mean ε, and the sunlight is AM1.5G. The sphere is far smaller than the wavelength, and a value for a range is a mean over photon energy. The dip is the lowest clear local minimum from 390 to 750 nm, and its place is only rough.", "r²SCAN puts the filled d bands of Cu too high, so any transitions from them begin too low, in a true metal by some tenths of an eV.", "The lowest plasmon is taken as the first energy at which ε₁ rises through zero with an ε₂ under 2, or under 5 if that zero is sharp. The strongest peak of energy loss can lie far higher. Over 8 eV ε₁ often grazes zero, so the plasmon can be many eV wide, and another zero could have counted. Its energy hasn't been tested against measurement."], "structure": {"cell": {"a": 8.542, "b": 4.631, "c": 6.789, "beta": 114.76}, "sites": [["Ni", "4e", 0, 0.1615, 0.25], ["Cu", "8f", 0.1018, 0.3487, 0.9517], ["Al", "8f", 0.188, 0.1437, 0.6418]], "relaxed_in": "r²SCAN", "starting_structure": "a calculated one from the Alexandria database"}, "values": {"unscreened_plasma_energy_of_free_electrons_eV": 6.11, "least_unscreened_plasma_energy_over_polarisations_eV": 5.26, "polarisation_of_plasmon_and_onset": "in the direction in which the crystal conducts best", "lowest_plasmon_eV": 17.1, "interband_onset_eV": null, "reflectance_percent": {"450 nm": 51, "550 nm": 47, "633 nm": 44, "650 nm": 45}, "permittivity_at_633_nm": {"ε1": 0.7, "ε2": 11}, "dip_in_reflectance": {"wavelength_nm": 620, "reflectance_percent": 44}, "interband_ε2": {"0.5 eV": 56, "0.75 eV": 34, "1 eV": 33, "1.25 eV": 18, "1.5 eV": 12, "2 eV": 12, "3 eV": 16, "5 eV": 9.3}, "colour_CIELAB": {"L*": 74, "a*": -2, "b*": -4, "C*": 5}, "sunlight_absorbed_by_an_opaque_piece_percent": 37, "daylight_through_a_10_nm_film_percent": 29, "width_of_hyperbolic_range_eV": 0.0, "absorption_of_a_small_sphere_in_water_um2_per_um3": {"400 to 700 nm": 16, "700 to 1350 nm": 6.4}, "mean_interband_ε2_from_800_to_2500_nm": 28}, "ground_state": {"method": "r²SCAN", "program": "dft", "energy_above_hull_meV_per_atom": 76, "magnetic_order": "none"}, "notes_on_the_results": {"notes": ["The free electrons' plasma energy is 6.11 eV (7.2 at 8° from a, 5.7 nearly perpendicular to the ab plane and 5.3 along b). The plasmon is given for light polarised in the direction in which the crystal conducts best. That polarisation's ε₁ first rises through zero at 1.91 eV, but with an ε₂ of 9.9 that is too damped to count as a plasmon. The lowest zero that is sharp, or has little loss, is the plasmon at 17.10 eV.", "Up to 8 eV, the mean ε₂ of the transitions between bands has a local peak of 18 at 2.5 eV. For light polarised in the direction in which the crystal conducts best, the ε₂ of the transitions between bands is already over 1 at 0.3 eV, the lowest energy that is looked at, so no onset is given. A clear window, in which it stays under 1 just above the plasmon, is looked for only where the plasmon lies under 5 eV.", "At 633 nm, by axis, ε is −4.1 + 12i at 49° from a, 2.6 + 12i along b and 3.6 + 11i at 24° from c. Depending on the polarisation, the reflectance runs from 39 to 53%, a contrast of 15 points by the unrounded values.", "Between 0.5 and 5 eV, a small sphere of it in water absorbs with its most prominent peak at 1.80 eV, where its cross-section for each volume is 17 μm² per μm³ and ε is −1.6 + 8.5i for the polarisation that absorbs most. By 5 eV that cross-section has risen further, to 58. The sphere's plasmon needs ε₁ near −3.5 and a small ε₂.", "From 1.83 eV to 3.15 eV, ε₁ is negative for one polarisation and positive for another. But to count as hyperbolic it has to be larger in size than ε₂ in both, and no such range is 0.05 eV wide. Within that stretch it comes nearest at 1.96 eV, where ε is −4.1 + 12i at 49° from a and 3.6 + 11i at 24° from c."]}, "run_times": {"this_property": ["r²SCAN single point with independent-particle optics (10 atoms, 540 k-points, 114 bands, k·p interpolation between the k-points): 57 s on 16 vCPUs (AMD EPYC)."]}}